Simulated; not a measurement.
{"formula": "AcFeTeO6", "space_group": "P-31c", "property": "magnetic ordering temperature, exchange couplings and magnons", "method": {"name": "r²SCAN+U (U = 2.5 eV on Fe) fit to collinear orders' energies, with a classical Monte Carlo", "program": "The DFT code and UppASD 6.0.2", "known_error": "On oxides and fluorides with a U it was mostly too low, and came within a quarter of the measured ordering temperature for 7 of 9 in our first test but only 1 of 11 in a second, where it gave 0.1 to 2 times the measured one, and it was far too high for a ferromagnetic iodide."}, "notes": ["These values belong to the calculated collinear order, which may well not be the real one, and another order would have others.", "The couplings are from the energies of collinear orders, with the relaxed crystal held. 10 runs were made, in cells of up to 36 atoms. The k-meshes have 24 to 48 points.", "The model leaves out anisotropy, which can hold a collinear order against a small gain.", "The Curie–Weiss temperature is much rougher than an ordering temperature, and can have the wrong sign where couplings compete.", "A coupling's neighbours are the number of such pairs that an atom of its first site has, on average.", "With the same couplings, quantum spins S would have mean-field and Curie–Weiss temperatures (S + 1)/S times as large as these classical ones.", "With a U the couplings and magnons may still be too strong. Classical spins order too low, which can hide that in the temperature.", "The values leave out spin–orbit coupling.", "The remaining notes are on the crystal's structure and ground state.", "In our tests on oxides, the gap in r²SCAN with a U missed measured ones by 0.5 eV on average, and was about as often too wide as too narrow.", "r²SCAN+U can choose the wrong magnetic order, or give one to a crystal that really has none."], "caution": "Some of these results are doubtful; see the notes after them.", "structure": {"cell": {"a": 5.25, "c": 10.739}, "sites": [["Fe", "2c", "1/3", "2/3", 0.25], ["Ac", "2b", 0, 0, 0], ["Te", "2d", "2/3", "1/3", 0.25], ["O", "12i", 0.0143, 0.3852, 0.6477]], "relaxed_in": "r²SCAN+U (U = 2.5 eV on Fe)", "starting_structure": "a guess, made by putting other elements into another crystal's structure, and relaxing or resizing it with learned potentials"}, "values": {"neel_temperature_K": null, "mean_field_temperature_K": null, "curie_weiss_temperature_K": -20, "model_keeps_the_order": false, "magnon_bandwidth_meV": null, "mean_spins_with_what_they_induce_μB": {"Fe": 5.0}, "chief_couplings": [{"pair": "Fe–Fe", "distance_Å": 5.25, "neighbours": 6, "spins": "67% opposed", "J_meV": -0.74}, {"pair": "Fe–Fe", "distance_Å": 6.17, "neighbours": 6, "spins": "33% opposed", "J_meV": -0.01}, {"pair": "Fe–Fe", "distance_Å": 8.1, "neighbours": 6, "spins": "opposed", "J_meV": -0.1}]}, "ground_state": {"method": "r²SCAN+U", "program": "dft", "energy_above_hull_meV_per_atom": 0, "magnetic_order": "antiferromagnetic"}, "notes_on_the_results": {"notes": ["They are fitted to E = −Σ J e·e over pairs of unit vectors, so a positive J favours parallel spins. There are 3 couplings, out to 8.1 Å, which take in those of longer bonds. The fit misses the energies by 0.00 meV per spin, where those energies span 3.6 meV per spin.", "All of one atom's couplings add up to: Fe +2.03 meV. In such a sum each counts as positive where it favours this order. In the model, parallel spins lie 3.6 meV per spin above this order, with the structure held.", "Cooled in UppASD, the model ends in a spiral or canted state, 0.12 meV per spin below this order. That gain is 10.7% of the cooled state's energy. In that state the Fe–Fe pairs at 5.25 Å that are parallel in this order have a mean cosine of −0.14, and the Fe–Fe pairs at 5.25 Å that are opposed in this order have a mean cosine of −0.65.", "In a classical Monte Carlo (UppASD) the cooled state orders at 3.0 K, against 8.8 K in mean field. Since that state isn't the collinear order that was calculated, neither of its temperatures is given as a value."]}, "run_times": {"this_property": ["r²SCAN+U single point, 8 runs (36 atoms, spin-polarised): from 24 s to 1.9 min (both of those: 24 k-points) on 16 vCPUs, summing to 6.4 min.", "r²SCAN+U single point, 2 runs (18 atoms, 48 k-points, spin-polarised): 52 to 65 s each on 4 vCPUs (Intel Xeon).", "UppASD, classical Heisenberg Monte Carlo temperature scan with the model's ground state (4 spins and 36 couplings per cell, supercells of some thousands of spins): 33 s on 16 vCPUs (Intel Xeon).", "Together these used 2.0 vCPU-hours."]}}